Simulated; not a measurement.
{"formula": "Na3Dy2TmTe6", "space_group": "C2/m", "property": "effective masses", "method": {"name": "r²SCAN+rVV10 without spin–orbit coupling or phonons, as the bare bands' conductivity masses, averaged over each edge's carriers at 300 K", "program": "Our DFT code and BoltzTraP2 26.3.1", "known_error": "We have no test with 4f electrons in the core, and in our tests against HSE06 with spin–orbit coupling, r²SCAN's mean masses were 8% off for the electrons of 12 semiconductors and 13% off for the holes of nine, which were mostly too light."}, "notes": ["A carrier's mass is the harmonic mean over directions.", "The distance to the next band is the least at one k-point, among the states within 0.1 eV of the edge.", "Spin–orbit coupling on its heavy atoms can change the masses markedly.", "Real 4f levels, which are left out, can lie within the gap, and then take the place of a band edge.", "Coordinates of k are in the reciprocal axes of the conventional cell.", "The remaining notes are on the crystal's structure and ground state.", "Dy and Tm are calculated as trivalent, with their 4f electrons held in the core, so those moments and levels are left out. Their PAW files are pslibrary's, regenerated with an added f projector that was set by agreement with VASP.", "Tm's empty 4f level may really lie below the conduction band, and narrow the gap.", "The gap in r²SCAN+rVV10 is typically 20 to 30% too narrow, by our tests.", "With spin–orbit coupling a gap in r²SCAN+rVV10 is usually too narrow, so it needn't be nearer the real one than the gap without.", "The ground state's values with spin–orbit coupling are our DFT code's without it, plus the changes that VASP finds in r²SCAN, since our DFT code can't add it with our PAW files that hold 4f electrons in the core."], "caution": "The crystal's structure or ground state is in some doubt; see the notes after the results.", "structure": {"cell": {"a": 7.571, "b": 13.111, "c": 7.841, "beta": 108.77}, "sites": [["Na", "2a", 0, 0, 0], ["Na", "4g", 0, 0.3321, 0], ["Dy", "4h", 0, 0.1665, 0.5], ["Tm", "2d", 0, 0.5, 0.5], ["Te", "4i", 0.2478, 0, 0.7342], ["Te", "8j", 0.2432, 0.3348, 0.7341]], "relaxed_in": "r²SCAN+rVV10", "starting_structure": "a calculated one from the Alexandria database"}, "values": {"electron_mass_mₑ": 0.45, "electron_masses_by_direction_mₑ": {"along b": 0.39, "along a": 0.39, "normal to the ab plane": 0.63}, "electron_density_of_states_mass_mₑ": 1.3, "effective_density_of_conduction_states_at_300_K_per_cm3": 3.6e+19, "conduction_bottom_at": "zone-boundary point k = (0, 1, 0)", "distance_to_the_next_conduction_band_eV": 0.33, "hole_mass_mₑ": 0.51, "hole_masses_by_direction_mₑ": {"along b": 0.36, "along a": 0.36, "normal to the ab plane": 2.5}, "hole_density_of_states_mass_mₑ": 1.0, "effective_density_of_valence_states_at_300_K_per_cm3": 2.7e+19, "valence_top_at": "Γ", "distance_to_the_next_valence_band_eV": 0.0}, "ground_state": {"method": "r²SCAN+rVV10", "program": "our DFT code", "energy_above_hull_meV_per_atom": 0, "magnetic_order_without_4f_moments": "none"}, "notes_on_the_results": {"notes": ["Two bands meet at the valence top, to within 5 meV.", "The remaining notes are on the crystal's structure and ground state.", "The ground state's band edges weren't searched for again with spin–orbit coupling, so its gap with that may be too wide."]}, "run_times": {"this_property": ["Our DFT code, r²SCAN+rVV10 single point with band energies, 6 runs (12 atoms, 3×3×3 k-mesh): from 11 s (bands at 52 k-points) to 52 s (bands at 320 k-points) on 16 vCPUs (Intel Xeon), summing to 3.0 min.", "BoltzTraP2, band interpolation and Boltzmann transport (12 atoms, 6 bands, 775 irreducible k-points): 37 s on 4 vCPUs (AMD EPYC).", "Together these used 51 vCPU-minutes."]}}